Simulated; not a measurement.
{"formula": "BaNiO3", "space_group": "P6_3/mmc", "property": "lattice thermal conductivity", "of": {"temperature_K": 300}, "method": {"name": "harmonic phonons by finite displacements in r²SCAN+U", "program": "Our DFT code for the forces and phonopy 4.13 for the interpolation, with our own scripts for the force constants and sums", "known_error": "In our tests of r²SCAN, 11 of 136 crystals with a measured structure had an imaginary mode, and in 7 crystals whose lowest mode was at 20i to 73i cm⁻¹, VASP's lay within 9 cm⁻¹ of it."}, "notes": ["The remaining notes are on the crystal's structure and ground state.", "In a compound of low-spin Fe, Co or Ni without moments, the gap in r²SCAN+U can be too wide as well as too narrow."], "structure": {"cell": {"a": 5.65, "c": 4.779}, "sites": [["Ba", "2c", "1/3", "2/3", 0.25], ["Ni", "2a", 0, 0, 0], ["O", "6h", 0.8531, 0.7062, 0.25]], "relaxed_in": "r²SCAN+U (U = 2.4 eV on Ni)", "starting_structure": "a calculated one from the Materials Project"}, "values": {"conductivity_W_per_m_K": null}, "ground_state": {"method": "r²SCAN+U", "program": "our DFT code", "energy_above_hull_meV_per_atom": 0, "magnetic_order": "none"}, "notes_on_the_results": {"notes": ["No conductivity was calculated, since the Boltzmann equation needs every phonon to be real.", "There are imaginary modes at 1 of the 6 wavevectors that were calculated. The lowest calculated mode is 18i cm⁻¹ at M. It has 54% of its kinetic energy on Ni and 46% on O, and moves the atoms mostly along c. So the crystal would probably distort at 0 K, unless zero-point motion prevents it. Heat can make such a structure stable, which harmonic phonons can't show.", "The remaining notes are on the crystal's structure and ground state.", "The crystal's relaxation began in space group P6_3mc with 10 atoms in the primitive cell, and ended within 0.03 Å of the higher symmetry of space group P6_3/mmc."]}, "run_times": {"this_property": ["Our DFT code, r²SCAN+U single point (10 atoms, 288 k-points): 15 s on 4 vCPUs (Intel Xeon).", "Our DFT code, r²SCAN+U single point, 26 runs: from 11 s (10 atoms, 288 k-points) to 3.8 min (40 atoms, 72 k-points) on 16 vCPUs, summing to 26 min.", "Our DFT code, r²SCAN+U DFPT permittivity and Born charges with their ground state (10 atoms, 150 k-points, 6×6×6 k-mesh for the field's response in a reduced basis): 43 s on 16 vCPUs (AMD EPYC).", "phonopy, phonon spectrum and thermal properties from given force constants (10 atoms): 4 s on 4 vCPUs (AMD EPYC).", "phonopy, phonon density of states from given force constants (10 atoms): 2 s on 4 vCPUs (AMD EPYC).", "Together these used 7.2 vCPU-hours."]}}